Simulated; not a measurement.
{"material": "amorphous Hf₈₄Zr₁₆ oxide", "family": "amorphous high-κ oxides", "design": {"base": "Hf", "second": "Zr", "second_percent": 16, "third": null, "third_percent": 0, "fourth": null, "fourth_percent": 0, "nitrogen": 0}, "nominal_atomic_percent": {"Hf": 28.0, "O": 66.67, "Zr": 5.33}, "method": "One cell of this glass, which learned potentials quenched from the melt and DFT then relaxed. One cell's values scatter about the glass's. Springs kept the hot anions from pairing. So fast a quench leaves more disorder than a real glass has, and the composition may really crystallise or unmix. VASP then calculated the cells in r²SCAN+rVV10 at one k-point, without spin. A learned potential proposes how the ions follow a strain or a field, and directions in which it slides are pinned. That can leave one cell's modulus a fifth too high. The moduli are Voigt's averages, an upper bound. Neighbours are counted within 1.32 times the cation's usual distance to its three nearest anions, and their means are over the cations. The mean bond length averages each kind of bond's median. The formation energy is from the elements' crystals and molecules, with no correction. The electrons' responses are plain r²SCAN's. The spectrum is of independent electrons on a finer mesh, with the empty bands raised by HSE06's shift. Tauc's line is fitted where α is 30,000 to 200,000 per cm, and no gap is given where it ends well below the cells' lowest transitions. The index is at 633 nm, from ε∞ in a finite field, with that spectrum's dispersion.", "check_against_measurements": {"summary": "Against measurements on dense films and bulk glasses of oxides and oxynitrides, this method's mean error, and its root-mean-square error in a change, were: density 1% low and 5% (45 cases); Young's modulus 18% low and 21% (29 cases); index 1% high and 3% (34 cases); dielectric constant κ 3% low and 37% (76 cases); Tauc gap 13% low and 23% (31 cases, and 1 with no value). Over amorphous materials of all sorts, they were 1% high and 2% for 50 bond lengths, and 1% high and 13% for 53 coordination numbers. No formation energy or thermal conductivity was compared.", "properties": {"density": {"bar": "met", "least_change_taken_as_resolved": "12%"}, "Young's modulus": {"bar": "missed, with an error in a change of 21% (23% among films), against a bar of 11% and 64% for predicting no change", "least_change_taken_as_resolved": "26%"}, "refractive index": {"bar": "missed, with an error in a change of 4.1% among films, against a bar of 3.5% and 19% for predicting no change", "least_change_taken_as_resolved": "7%"}, "dielectric constant κ": {"bar": "missed, with an error in a change of 37% (45% among films), against a bar of 15% and 90% for predicting no change", "least_change_taken_as_resolved": "57%"}, "Tauc gap": {"bar": "missed, with an error in a change of 23%, against a bar of 9% and 39% for predicting no change", "least_change_taken_as_resolved": "26%"}, "mean bond length": {"bar": "missed, with an error in a change of 2.7% among films, against a bar of 2% and 22% for predicting no change", "least_change_taken_as_resolved": "4%"}, "mean coordination number": {"bar": "missed, with an error in a change of 13% (15% among films), against a bar of 10% and 69% for predicting no change", "least_change_taken_as_resolved": "17%"}}}, "atoms_in_the_cell": {"Hf": 28, "O": 66, "Zr": 5}, "density_g_per_cm3": 8.616, "youngs_modulus_gpa": 154.924, "mean_coordination": 6.273, "mean_bond_length_angstrom": 2.103, "formation_energy_ev_per_atom": -3.698, "static_dielectric_constant": 16.71, "refractive_index": 2.083, "tauc_gap_ev": 5.347, "bulk_modulus_gpa": 148.549, "shear_modulus_gpa": 58.41, "electronic_dielectric_constant": 4.21, "hse06_gap_between_levels_at_gamma_ev": 5.063, "failures": [], "structure_from_the_learned_potential": {"cubic_cell_side_angstrom": 10.804, "positions_angstrom": {"Hf": [[0.158, 5.353, 9.678], [3.414, 3.596, 3.837], [6.543, 8.911, 5.8], [5.33, 0.62, 0.001], [2.298, 4.83, 7.37], [2.461, 3.141, 10.72], [3.522, 5.93, 1.437], [2.444, 9.153, 1.179], [10.478, 4.995, 1.991], [8.262, 2.939, 10.436], [3.256, 0.077, 4.004], [5.86, 3.679, 6.829], [6.044, 9.085, 2.195], [8.852, 1.509, 5.671], [10.79, 0.388, 10.211], [7.3, 5.657, 1.314], [4.565, 8.696, 9.643], [7.827, 7.015, 8.652], [5.264, 5.252, 9.605], [0.059, 7.184, 7.047], [5.995, 5.895, 4.399], [1.099, 7.417, 3.889], [0.507, 1.331, 2.511], [0.44, 3.573, 4.899], [4.684, 0.253, 7.121], [8.32, 0.34, 2.518], [9.735, 8.261, 0.365], [8.793, 4.479, 6.95]], "O": [[0.779, 5.394, 3.705], [3.41, 4.97, 10.365], [1.977, 6.705, 5.917], [10.253, 7.718, 5.077], [10.774, 6.517, 0.554], [6.98, 1.407, 9.905], [6.625, 4.171, 10.642], [6.211, 0.392, 1.915], [0.132, 1.856, 5.992], [2.279, 8.992, 4.509], [7.702, 2.601, 7.097], [4.738, 2.145, 7.383], [7.834, 2.183, 1.601], [10.583, 8.212, 2.559], [9.405, 0.083, 7.044], [9.399, 1.575, 9.404], [0.765, 4.231, 0.449], [2.961, 3.948, 1.859], [5.684, 7.126, 9.038], [8.013, 7.039, 10.727], [1.837, 10.606, 2.57], [4.736, 9.918, 5.313], [4.388, 1.77, 3.375], [8.911, 4.411, 0.874], [2.396, 3.935, 5.568], [5.551, 10.524, 8.925], [8.914, 6.467, 7.042], [2.294, 7.348, 2.23], [6.926, 5.045, 8.199], [4.238, 2.221, 10.766], [7.411, 1.529, 4.184], [9.355, 4.325, 9.018], [4.148, 9.499, 2.608], [9.951, 7.295, 9.064], [0.118, 4.875, 6.623], [1.895, 2.092, 3.882], [7.494, 7.313, 5.093], [7.419, 8.74, 7.721], [5.136, 3.725, 4.915], [1.248, 1.595, 0.572], [9.242, 3.484, 5.211], [0.705, 9.35, 0.136], [3.778, 9.183, 7.816], [1.017, 8.952, 7.028], [8.869, 6.144, 2.671], [7.124, 4.872, 5.703], [1.443, 6.34, 8.421], [4.307, 4.811, 7.735], [3.323, 7.666, 0.008], [6.709, 0.082, 6.631], [8.323, 9.144, 1.782], [2.744, 0.379, 6.048], [10.572, 3.173, 2.921], [4.104, 5.6, 3.436], [5.948, 9.202, 0.249], [9.869, 0.54, 1.283], [1.28, 0.615, 8.713], [5.011, 7.371, 5.66], [7.335, 9.607, 3.974], [6.532, 7.191, 2.765], [9.123, 9.802, 9.822], [9.809, 0.591, 3.887], [5.366, 6.138, 0.743], [6.553, 4.488, 2.844], [1.617, 3.719, 8.868], [3.568, 10.265, 10.722]], "Zr": [[0.853, 0.164, 6.924], [8.756, 7.931, 3.596], [3.197, 8.301, 6.118], [6.3, 2.501, 2.96], [7.892, 0.036, 8.517]]}}, "structure_relaxed_by_dft": {"cubic_cell_side_angstrom": 10.785, "positions_angstrom": {"Hf": [[0.158, 5.342, 9.658], [3.399, 3.593, 3.831], [6.526, 8.888, 5.787], [5.335, 0.624, 0.011], [2.294, 4.832, 7.347], [2.452, 3.134, 10.693], [3.501, 5.917, 1.432], [2.451, 9.138, 1.176], [10.462, 4.982, 1.989], [8.246, 2.935, 10.409], [3.252, 0.08, 3.989], [5.847, 3.69, 6.818], [6.042, 9.059, 2.18], [8.822, 1.5, 5.662], [10.774, 0.376, 10.2], [7.291, 5.638, 1.307], [4.563, 8.699, 9.621], [7.807, 7.0, 8.643], [5.246, 5.243, 9.597], [0.052, 7.172, 7.041], [5.984, 5.886, 4.384], [1.103, 7.397, 3.893], [0.495, 1.325, 2.507], [0.433, 3.564, 4.883], [4.685, 0.26, 7.101], [8.299, 0.339, 2.518], [9.72, 8.246, 0.374], [8.781, 4.475, 6.93]], "O": [[0.798, 5.371, 3.696], [3.388, 4.97, 10.341], [1.979, 6.688, 5.901], [10.235, 7.69, 5.072], [10.752, 6.502, 0.555], [6.968, 1.406, 9.888], [6.617, 4.162, 10.618], [6.197, 0.39, 1.925], [0.117, 1.86, 5.997], [2.266, 8.977, 4.485], [7.687, 2.601, 7.093], [4.718, 2.153, 7.357], [7.818, 2.179, 1.596], [10.559, 8.197, 2.558], [9.394, 0.065, 7.028], [9.389, 1.565, 9.39], [0.785, 4.235, 0.455], [2.96, 3.926, 1.85], [5.678, 7.116, 9.047], [8.0, 7.023, 10.715], [1.836, 10.594, 2.557], [4.729, 9.903, 5.293], [4.37, 1.761, 3.38], [8.908, 4.395, 0.863], [2.389, 3.929, 5.559], [5.541, 10.52, 8.903], [8.89, 6.459, 7.03], [2.278, 7.338, 2.226], [6.914, 5.039, 8.189], [4.241, 2.229, 10.762], [7.389, 1.513, 4.18], [9.335, 4.312, 9.0], [4.144, 9.479, 2.597], [9.933, 7.269, 9.05], [0.118, 4.878, 6.609], [1.873, 2.095, 3.883], [7.477, 7.295, 5.091], [7.398, 8.724, 7.705], [5.137, 3.718, 4.895], [1.226, 1.606, 0.573], [9.216, 3.47, 5.191], [0.706, 9.324, 0.138], [3.782, 9.175, 7.798], [1.026, 8.929, 7.001], [8.858, 6.129, 2.667], [7.114, 4.87, 5.698], [1.442, 6.338, 8.405], [4.299, 4.817, 7.724], [3.342, 7.655, 0.018], [6.709, 0.095, 6.605], [8.298, 9.129, 1.777], [2.74, 0.362, 6.031], [10.536, 3.164, 2.911], [4.094, 5.59, 3.426], [5.953, 9.209, 0.237], [9.847, 0.518, 1.281], [1.291, 0.592, 8.704], [4.997, 7.359, 5.637], [7.314, 9.584, 3.96], [6.534, 7.171, 2.757], [9.104, 9.772, 9.806], [9.791, 0.59, 3.89], [5.353, 6.111, 0.752], [6.562, 4.482, 2.842], [1.611, 3.717, 8.847], [3.568, 10.257, 10.701]], "Zr": [[0.846, 0.168, 6.91], [8.742, 7.914, 3.592], [3.184, 8.305, 6.103], [6.282, 2.5, 2.963], [7.882, 0.034, 8.505]]}}, "run_times": ["melt and quench on the learned potential PET-MAD-S 1.6 (with VASP's single points, to correct its pressure), 6 runs (99 to 102 atoms): 6,706 to 7,341 s each on 4 vCPUs (AMD EPYC).", "r²SCAN+rVV10 relaxation in VASP, 6 runs (99 to 102 atoms): 318 to 1,533 s each on 16 vCPUs (AMD EPYC).", "r²SCAN response to a field in VASP, 4 runs (99 to 102 atoms): 930 to 1,986 s each on 16 vCPUs (AMD EPYC, Intel Xeon).", "r²SCAN+rVV10 force constants in VASP, 4 runs (99 to 102 atoms): 448 to 720 s each on 16 vCPUs (AMD EPYC).", "r²SCAN+rVV10 elastic constants in VASP, 6 runs (99 to 102 atoms): 886 to 2,136 s each on 16 vCPUs (AMD EPYC, Intel Xeon).", "HSE06 levels in VASP, 4 runs (99 to 102 atoms): 185 to 259 s each on 16 vCPUs (AMD EPYC).", "r²SCAN optical spectrum in VASP, 4 runs (99 to 102 atoms): 508 to 580 s each on 16 vCPUs (AMD EPYC, Intel Xeon)."]}